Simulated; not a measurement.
{"formula": "MnNiRuGe", "space_group": "F-43m", "property": "optical response and colour of a metal", "method": {"name": "r²SCAN", "program": "dft", "known_error": "In our tests on 21 metals, its reflectance near 633 nm missed the measured one by 4 percentage points in the median, but by 19 to 28 in copper, TiN and AuAl₂, and in an earlier test by 38 in VN."}, "notes": ["The spectrum is that of independent particles, without local fields or spin–orbit coupling. The free electrons' damping isn't calculated, but taken as 0.1 eV. The transitions between bands are smeared by 0.1 eV, and their lifetimes, which would smooth peaks and dips, are left out.", "A reflectance is a flat surface's at normal incidence, and the colour is that of its mirror reflection in daylight. They and ε are means over polarisations. The film is free-standing and has that mean ε, and the sunlight is AM1.5G. The sphere is far smaller than the wavelength, and a value for a range is a mean over photon energy. The dip is the lowest clear local minimum from 390 to 750 nm, and its place is only rough.", "These are the figures of the magnetic order that is given, and can change much with that order. The plasma energy and colour can be far off if the moments are false.", "The lowest plasmon is taken as the first energy at which ε₁ rises through zero with an ε₂ under 2, or under 5 if that zero is sharp. The strongest peak of energy loss can lie far higher. Over 8 eV ε₁ often grazes zero, so the plasmon can be many eV wide, and another zero could have counted. Its energy hasn't been tested against measurement.", "The remaining notes are on the crystal's structure and ground state.", "r²SCAN can give a metal moments that are too large, or that the real one lacks, and can choose the wrong order."], "values": {"unscreened_plasma_energy_of_free_electrons_eV": 4.65, "lowest_plasmon_eV": 19.37, "interband_onset_eV": null, "reflectance_percent": {"450 nm": 48, "550 nm": 50, "633 nm": 50, "650 nm": 50}, "permittivity_at_633_nm": {"ε1": 9.1, "ε2": 21}, "dip_in_reflectance": {"wavelength_nm": 390, "reflectance_percent": 42}, "interband_ε2": {"0.5 eV": 31, "0.75 eV": 14, "1 eV": 10, "1.25 eV": 13, "1.5 eV": 17, "2 eV": 21, "3 eV": 15, "5 eV": 9.6}, "colour_CIELAB": {"L*": 76, "a*": 0, "b*": 2, "C*": 2}, "sunlight_absorbed_by_an_opaque_piece_percent": 49, "daylight_through_a_10_nm_film_percent": 22, "absorption_of_a_small_sphere_in_water_um2_per_um3": {"400 to 700 nm": 12, "700 to 1350 nm": 6.2}, "mean_interband_ε2_from_800_to_2500_nm": 15}, "structure": {"cell": {"a": 5.91}, "sites": [["Mn", "4a", 0, 0, 0], ["Ni", "4c", 0.25, 0.25, 0.25], ["Ru", "4d", 0.75, 0.75, 0.75], ["Ge", "4b", 0.5, 0.5, 0.5]], "relaxed_in": "r²SCAN", "starting_structure": "a calculated one from the Open Quantum Materials Database"}, "ground_state": {"method": "r²SCAN", "program": "dft", "energy_above_hull_meV_per_atom": 44, "magnetic_order": "ferromagnetic"}, "notes_on_the_results": {"notes": ["The mean ε₁ first rises through zero at 1.05 eV, but with an ε₂ of 12 that is too damped to count as a plasmon. The lowest zero that is sharp, or has little loss, is the plasmon at 19.37 eV.", "Up to 8 eV, the mean ε₂ of the transitions between bands has local peaks of 21 at 2.0 eV, 18 at 4.2 eV and 8.3 at 7.0 eV. It is already over 1 at 0.3 eV, the lowest energy that is looked at, so no onset is given. A clear window, in which it stays under 1 just above the plasmon, is looked for only where the plasmon lies under 5 eV.", "Between 0.5 and 5 eV, a small sphere of it in water absorbs with its most prominent peak at 1.02 eV, where its cross-section for each volume is 8.9 μm² per μm³ and ε is −1.7 + 12i. By 5 eV that cross-section has risen further, to 55. The sphere's plasmon needs ε₁ near −3.5 and a small ε₂."]}, "run_times": {"this_property": ["r²SCAN single point with independent-particle optics (4 atoms, 16×16×16 k-mesh, 69 bands, k·p interpolation between the k-points, spin-polarised): 67 s on 4 vCPUs (Intel Xeon)."]}}